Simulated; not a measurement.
{"formula": "Ti3GeO8", "space_group": "C222", "property": "point defect", "of": {"defect": "Al on Ge's site"}, "method": {"name": "DD-RSH-CAM supercell at one k-point, with the atoms held where r²SCAN left them after a search in PBEsol, and corrected for its size", "program": "VASP 6.6.1, with our DFT code for the band gap and the permittivities, and pydefect 0.10.1 for the correction", "known_error": "Four deep acceptors' levels were 0.4 to 1.2 eV deeper than measured."}, "notes": ["Charges from +3 to −1 were calculated, in a supercell of 72 atoms whose images lie 9.6 Å apart. There, at one mean-value k-point, away from Γ, VASP relaxed 14 defect structures with PBEsol, and then, with r²SCAN, the best at each charge that the defect held. A relaxation stops, often at its first step in the second functional, once it is predicted to gain under 4 meV more in the first or 8 meV in the second, and that gain is counted. One that runs out of steps may have up to 50 meV left. The size correction (after Kumagai and Oba) uses a static permittivity of 21 to 34 by axis.", "Only the nearest neighbours are listed, so longer bonds may be left out.", "The remaining notes are on the crystal's structure and ground state.", "The gap in r²SCAN is typically 20 to 30% too narrow, by our tests."], "caution": "Some of these results are doubtful; see the notes after them.", "values": {"host_band_gap_eV": 5.08, "stable_charges": null, "transition_levels": [{"charges": "+2/-1", "above_valence_band_eV": null, "below_conduction_band_eV": null}]}, "structure": {"cell": {"a": 5.296, "b": 9.565, "c": 5.297}, "sites": [["Ti", "2a", 0, 0, 0], ["Ti", "4k", 0.25, 0.25, 0.7498], ["Ge", "2c", 0.5, 0, 0.5], ["O", "4g", 0, 0.2047, 0], ["O", "4h", 0, 0.301, 0.5], ["O", "8l", 0.2472, 0.4593, 0.7456]], "relaxed_in": "r²SCAN", "starting_structure": "a calculated one from the Alexandria database"}, "ground_state": {"method": "r²SCAN", "program": "our DFT code", "energy_above_hull_meV_per_atom": 30, "magnetic_order": "none"}, "notes_on_the_results": {"notes": ["VASP then ran DD-RSH-CAM on five of the defect's structures and on the perfect cell, with the atoms held. Those are the states that were stable in r²SCAN or might become so, and the hybrid hasn't tested any other charge. The valence-band top is the perfect cell's highest level, moved by r²SCAN's step from its k-point to the true top, and the gap of 5.1 eV is DD-RSH-CAM's by our DFT code. DD-RSH-CAM's share of exact exchange falls from 100% at short range to 18% at long range, which is the inverse of the crystal's electronic permittivity, and is half way between at 0.3 Å. Where a band edge is made of d levels whose shell isn't full, DD-RSH-CAM's gap can be far too wide: by 1 to 3 eV in the monoxides from MnO to NiO (Liu et al., 2020, J. Phys.: Condens. Matter 32, 015502). In our tests it is 0.7 eV too wide in TiO₂, whose shell is empty, and in LiCoO₂, whose cobalt has no moment, it is 6.5 eV where HSE06 gives 4.2.", "The study in r²SCAN has these doubts. The closed shell at a charge of +1 came out unstable beside a stable open one, from whose structure it wasn't started. So a lower form or spin of it may have been missed, and its energy and levels aren't settled. The hybrid ran only on its structures, so a level beside a charge of +1 isn't settled here either.", "As the Fermi level rises through the gap, the defect's charge seems to go from +2 to −1. (+2/−1) isn't settled, and came out 1.73 eV above the valence-band top and 3.35 eV below the conduction-band bottom. It takes more than one electron at once (negative U), and there the charge +1 lies 0.34 eV higher and 0 lies 0.10 eV higher.", "Counting from the valence-band top, the study from r²SCAN's energies, in HSE06's gap of 4.0 eV, has (+2/−1) at 0.86 eV. That puts (+2/−1) 3.10 eV below HSE06's conduction-band bottom. Not all of that study's levels are settled.", "At a charge of −1, it has 6 O at 1.88 to 1.92 Å, where Ge had 6 O at 1.89 Å. At a charge of +2, with one unpaired electron and 89% of the atoms' spin on two O, it has 5 O at 1.75 to 1.90 Å, where Ge had 6 O at 1.89 Å (of which 1 O is now 2.69 Å away), and lies 0.5 Å off the site, and one O atom has moved 1.3 Å off its site, and two O have formed a bond of 1.35 Å.", "At a charge of +2, DD-RSH-CAM leaves a force of 1.9 eV/Å, net of any in the perfect cell, on an atom, so that state might gain up to some tenths of an eV by relaxing."]}, "run_times": {"this_property": ["Our DFT code, r²SCAN DFPT permittivity and Born charges with their ground state (12 atoms, 5×5×5 k-mesh, further k-points of its own for the field's response): 22 s on 4 vCPUs (Intel Xeon 6975P-C).", "Our DFT code, RPA@r²SCAN dielectric matrix at one q-point with its ground state (12 atoms, 6 k-points, 1,204 empty bands, 150 eV screening cutoff): 60 s on 16 vCPUs (AMD EPYC).", "Our DFT code, DD-RSH-CAM single point (12 atoms, 90 k-points): 37 s on 16 vCPUs (AMD EPYC).", "Our DFT code, DD-RSH-CAM's screened stand-in single point with band energies (12 atoms, 90 k-points, bands at 4 k-points): 1.7 min on 16 vCPUs (AMD EPYC).", "Our DFT code, r²SCAN single point (12 atoms, 72 k-points): 13 s on 4 vCPUs (Intel Xeon Platinum 8259CL).", "Our DFT code, HSE06 single point with band energies (12 atoms, 90 k-points, bands at 4 k-points): 68 s on 16 vCPUs (AMD EPYC).", "Our DFT code, r²SCAN single point with band energies (12 atoms, 162 k-points, bands at 4 k-points): 10 s on 4 vCPUs (AMD EPYC 9R45).", "Our DFT code, r²SCAN DFPT Γ-point phonons, permittivity and Born charges with their ground state (12 atoms, 5×5×5 k-mesh, further k-points of its own for the field's response): 3.0 min on 4 vCPUs (Intel Xeon Platinum 8488C).", "pydefect, finite-size charge corrections, 25 runs: 2 to 3 s each on 4 vCPUs, summing to 64 s.", "Its runs, timed or not, include those on the perfect crystal, and the semilocal search for the defect's structures."]}}